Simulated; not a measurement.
{"formula": "Ra2ZnN2", "space_group": "I4/mmm", "property": "relaxed structure and formation energy", "method": {"name": "r²SCAN", "program": "dft", "known_error": "On compounds other than oxides and halides in our tests, it missed measured formation enthalpies by 0.06 eV per atom and volumes by 1.6% on average."}, "notes": ["A learned potential took the relaxation's first steps, and DFT finished it. No distortion of lower symmetry was looked for, except any that an order of spins or orbitals brings, so the crystal may be unstable against one.", "The values with spin–orbit coupling rest on a further run, with no atom moved. All the others leave it out.", "The hull is built from a list of measured and predicted phases of these elements, in the same method. Most of those were relaxed by a learned potential and then loosely by DFT, which in a few left the potential's cell as it was.", "The formation energy is relative to bcc Ra, hcp Zn and N₂ molecules.", "Our list of phases has no other structure of this formula, so none was compared.", "Nearly all the compounds of Ra from which the hull is built are copies of like elements' compounds, so a missing competing phase is likelier than usual.", "Radium has no stable isotope, so this crystal is radioactive."], "caution": "Some of these results are doubtful; see the notes after them.", "structure": {"cell": {"a": 4.31, "c": 13.146}, "sites": [["Ra", "4e", 0, 0, 0.3457], ["Zn", "2a", 0, 0, 0], ["N", "4e", 0, 0, 0.1385]], "relaxed_in": "r²SCAN", "before_relaxation": {"source": "a guess, made by putting other elements into another crystal's structure, with its cell estimated from like compounds, by learned potentials and a fit to DFT's volumes", "space_group": "I4/mmm", "cell": {"a": 4.321, "c": 12.862}, "sites": [["Ra", "4e", 0, 0, 0.349], ["Zn", "2a", 0, 0, 0], ["N", "4e", 0, 0, 0.1425]]}}, "values": {"formation_energy_eV_per_atom": -0.446, "energy_above_hull_meV_per_atom": 0, "cohesive_energy_eV_per_atom": 3.24, "band_gap_eV": 0.64, "gap_is_direct": false, "least_direct_gap_eV": 0.68, "density_g_per_cm3": 7.42, "volume_Å3_per_atom": 24.42, "magnetic_order": "none", "formation_energy_with_spin_orbit_eV_per_atom": -0.452, "band_gap_with_spin_orbit_eV": 0.57, "least_direct_gap_with_spin_orbit_eV": 0.62, "dimensions_of_bonding": 3, "is_polar": false, "nearest_neighbours_Å": {"Zn–N": 1.82, "Ra–N": 2.72}, "neighbours": {"Ra": "5 N (1 at 2.72 and 4 at 3.05 Å) [RaN₅ square pyramid]", "Zn": "2 N at 1.82 Å (180° apart)", "N": "1 Zn at 1.82 Å and 5 Ra (1 at 2.72 and 4 at 3.05 Å)"}, "shortest_distances_of_other_pairs_Å": {"Ra–Zn": 3.66, "Ra–Ra": 3.95}, "lowest_mixture_of_other_formulas": [{"formula": "RaN2", "space_group": "C2/c", "share_of_atoms": 0.44, "formation_energy_eV_per_atom": -0.538, "structure_is_by_analogy": true}, {"formula": "Ra2N", "space_group": "R-3m", "share_of_atoms": 0.32, "formation_energy_eV_per_atom": -0.375, "structure_is_by_analogy": true}, {"formula": "RaZn5", "space_group": "Cmcm", "share_of_atoms": 0.24, "formation_energy_eV_per_atom": -0.19, "structure_is_by_analogy": true}], "energy_above_that_mixture_meV_per_atom": -44}, "notes_on_the_results": {"notes": ["With a gap as narrow as this crystal's, r²SCAN can put the wrong valley lowest, as it does in Ge.", "Through its 5 N, Ra shares edges with 8 Ra, and corners with 4 Ra (Ra–N–Ra 172°). That count leaves out Zn.", "The relaxed crystal is itself among the listed phases, one built by analogy with a form of Ba₂ZnN₂.", "No moments survive from a start with parallel spins.", "The band gap is indirect, from the zone-boundary point k = (0.5, 0.5, 0) to Γ. The least direct gap lies at the zone-boundary point k = (0.5, 0.5, 0). Here k is in the reciprocal axes of the conventional cell.", "At its size, the gap in r²SCAN is typically 20 to 40% too narrow, by our tests, and can be under half the real one."]}, "run_times": {"relaxation_and_ground_state": ["The learned potential PET-MAD, first guess at the structure, which DFT may not use (5 atoms): 13 s on 4 vCPUs (Intel Xeon).", "r²SCAN single point, 3 runs (5 atoms): from 8 s (100 k-points) to 16 s (72 k-points, spin-polarised) on 4 vCPUs (Intel Xeon), summing to 37 s.", "r²SCAN relaxation (5 atoms, 147 k-points, 7 steps): 33 s on 4 vCPUs (Intel Xeon).", "r²SCAN single point with band energies, 3 runs (5 atoms, 200 k-points): from 11 s (bands at 29 k-points) to 16 s (bands at 111 k-points) on 4 vCPUs (Intel Xeon), summing to 39 s.", "r²SCAN+SOC single point with band energies (5 atoms, 100 k-points, bands at 8 k-points): 36 s on 4 vCPUs (Intel Xeon).", "Together these used 11 vCPU-minutes."]}}